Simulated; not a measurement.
{"formula": "KGaSe3", "space_group": "P1", "property": "spin–orbit splittings at the band edges", "method": {"name": "r²SCAN with spin–orbit coupling", "program": "dft", "known_error": "In our tests on 11 semiconductors with no atom heavier than tellurium, r²SCAN's split-off energies were typically 5% under the measured ones (in Carrier and Wei, arXiv:cond-mat/0403409), while its gaps are usually too narrow, and its spin splittings have had only one test against measurement (Sakano et al., arXiv:1205.3005)."}, "notes": ["The bands, and so the gap, were made self-consistent with spin–orbit coupling, with no atom moved.", "Coordinates of k are in the reciprocal axes of the conventional cell.", "The remaining notes are on the crystal's structure and ground state.", "The gap in r²SCAN+rVV10 is typically 20 to 30% too narrow, by our tests."], "caution": "The crystal's structure or ground state is in some doubt; see the notes after the results.", "structure": {"cell": {"a": 6.899, "b": 7.124, "c": 7.405, "alpha": 112.32, "beta": 107.38, "gamma": 105.49}, "sites": [["K", "1a", 0, 0, 0], ["K", "1a", 0.4832, 0.7426, 0.3916], ["Ga", "1a", 0.3926, 0.2942, 0.6684], ["Ga", "1a", 0.902, 0.365, 0.6146], ["Se", "1a", 0.1759, 0.6972, 0.661], ["Se", "1a", 0.4733, 0.6782, 0.9076], ["Se", "1a", 0.5194, 0.269, 0.3945], ["Se", "1a", 0.6236, 0.207, 0.9113], ["Se", "1a", 0.9645, 0.4875, 0.9902], ["Se", "1a", 0.9961, 0.0556, 0.4812]], "relaxed_in": "r²SCAN+rVV10", "starting_structure": "a calculated one from the Alexandria database"}, "values": {"r²SCAN_gap_without_the_coupling_eV": 2.07, "r²SCAN_gap_with_the_coupling_eV": 2.01, "valence_top_at": "near k = (0.04, 0.04, −0.13)", "conduction_bottom_at": "near k = (0.02, 0.29, −0.31)", "valence_spin_splitting_meV": 39, "conduction_spin_splitting_meV": 61}, "ground_state": {"method": "r²SCAN+rVV10", "program": "dft", "energy_above_hull_meV_per_atom": 34, "magnetic_order": "none"}, "notes_on_the_results": {"notes": ["Without the coupling, neither edge is a threefold level that lies clear of the other bands, so no split-off energy is given.", "Spins at the valence edge: the band's two branches lie 39 meV apart. The edge lies 0.106 Å⁻¹ from Γ, where time reversal makes them meet, and 23 meV higher than the band there. The mean of the two branches is higher at the edge too, and without the coupling the edge already lies 0.08 Å⁻¹ from Γ. So it has been moved by something besides the splitting, and no linear coefficient describes it. Close to Γ the band's branches part by 2αk, with α of 0.29 eV Å roughly along [2 1 −3], 0.07 roughly along [3 −3 1], and next to nothing at right angles to both, which doesn't count as the edge's.", "Spins at the conduction edge: the band's two branches lie 61 meV apart, with their spins roughly along [0 1 1]. The edge is a valley away from the k-points at which time reversal makes them meet, so it has no linear coefficient. Of such points the band comes nearest to the edge at the zone-boundary point k = (0, 0.5, −0.5), 129 meV higher, near which its branches part by 2αk, with α of 0.44 eV Å roughly along [1 2 0], 0.15 roughly along [1 −2 −3], and next to nothing at right angles to both.", "The remaining notes are on the crystal's structure and ground state.", "Learned potentials relaxed some other structures of this formula and put them higher, and DFT didn't calculate them, so one may still be lower."]}, "run_times": {"this_property": ["r²SCAN single point (10 atoms, 36 k-points): 16 s on 4 vCPUs (Intel Xeon).", "r²SCAN single point (10 atoms, 150 k-points): 15 s on 16 vCPUs (AMD EPYC).", "r²SCAN single point with band energies (10 atoms, 36 k-points, bands at 125 k-points): 12 s on 16 vCPUs (AMD EPYC).", "r²SCAN single point with band energies, 2 runs (10 atoms, 36 k-points): 30 s (bands at 24 k-points) and 47 s (bands at 30 k-points) on 4 vCPUs (Intel Xeon).", "r²SCAN+SOC single point with band energies (10 atoms, 36 k-points, with a search for the band edges over many further k-points): 46 s on 16 vCPUs (AMD EPYC).", "Together these used 26 vCPU-minutes."]}}